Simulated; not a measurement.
{"formula": "Sb2TeCl", "space_group": "R-3m", "property": "electric field gradients and quadrupole couplings", "method": {"name": "r²SCAN+rVV10", "program": "dft", "known_error": "In our tests on 74 crystals, 83 quadrupole couplings of various elements lay typically 10% from the measured ones, and within 25% four times in five, though small ones can be far off."}, "notes": ["The gradients are for atoms at rest. Vzz is the tensor's principal value of largest size. A coupling is the size of eQVzz/h, for the isotope's tabulated quadrupole moment Q (Stone, IAEA, INDC(NDS)-0833, 2021). A site's number counts its element's sites in the structure's order.", "Spin–orbit coupling is left out, which can move the gradients at and beside Sb and Te. In our tests it moved some heavy elements' by next to nothing, and Bi's in Bi₂Se₃ by over half.", "The remaining notes are on the crystal's structure and ground state.", "Without spin–orbit coupling, a narrow gap in r²SCAN+rVV10 of a compound of Sb, Te, Hg or Tl can be too wide as well as too narrow."], "caution": "The crystal's structure or ground state is in some doubt; see the notes after the results.", "structure": {"cell": {"a": 4.172, "c": 51.402}, "sites": [["Sb", "6c", 0, 0, 0.0649], ["Sb", "6c", 0, 0, 0.182], ["Te", "6c", 0, 0, 0.3019], ["Cl", "6c", 0, 0, 0.4293]], "relaxed_in": "r²SCAN+rVV10", "starting_structure": "a calculated one, made by putting other elements into a structure from the Materials Project or the Crystallography Open Database and relaxing it with the learned potential PET-OMat"}, "values": {"sites": {"Sb1": {"Vzz_1e21_V_per_m2": -2.45, "asymmetry": 0.0, "isotope": "121Sb", "quadrupole_coupling_size_MHz": 32.1, "highest_NQR_line_MHz": 9.64}, "Sb2": {"Vzz_1e21_V_per_m2": -10.4, "asymmetry": 0.0, "isotope": "121Sb", "quadrupole_coupling_size_MHz": 137, "highest_NQR_line_MHz": 41.1}, "Te": {"Vzz_1e21_V_per_m2": -5.27, "asymmetry": 0.0}, "Cl": {"Vzz_1e21_V_per_m2": 0.41, "asymmetry": 0.0, "Vzz_axis": "along c", "isotope": "35Cl", "quadrupole_coupling_size_MHz": 0.819, "highest_NQR_line_MHz": 0.41}}}, "ground_state": {"method": "r²SCAN+rVV10", "program": "dft", "energy_above_hull_meV_per_atom": 36, "magnetic_order": "none"}, "notes_on_the_results": {"notes": ["By Löwdin's projections, Cl's p orbital along the axis of Vzz holds 1.81 electrons, and the two across it 1.80 each on average. These counts move charge from anions to cations, so they compare only between sites with like neighbours, and to about 0.03 electron. In our tests an imbalance of under 0.2 electron followed the gradient poorly.", "The remaining notes are on the crystal's structure and ground state.", "The crystal's relaxation moved far from the starting structure.", "Spin–orbit coupling takes the ground state's density of states at the Fermi level from 0.00 to 0.04 per eV per atom."]}, "run_times": {"this_property": ["r²SCAN+rVV10 single point with electric field gradients (8 atoms, 196 k-points): 25 s on 4 vCPUs (Intel Xeon).", "r²SCAN+rVV10 single point (8 atoms, 196 k-points): 17 s on 4 vCPUs (Intel Xeon).", "Together these used 2.8 vCPU-minutes."]}}